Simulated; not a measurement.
{"title": "Al(CH₃)₃(g) + H* → Al(CH₃)₂* + CH₄(g), at a surface Si atom on H-covered 4H-SiC(0001)", "sort": "exchange with a surface group", "process": "epitaxy on 4H-SiC from the vapour, or its doping, pretreatment or contamination", "equation": "Al(CH₃)₃(g) + H* → Al(CH₃)₂* + CH₄(g)", "surface": "H-covered 4H-SiC(0001): the face that ends in Si. Each dangling bond bears H. The site is a surface Si atom. In the equation, * marks a group on the surface.", "molecules": ["trimethylaluminium"], "series": [{"series": "exchange with a surface group, as the crystal changes (reaction: Al(CH₃)₃(g) + H* → Al(CH₃)₂* + CH₄(g); face: (0001); cover of the other sites: H)", "what_changes": "the crystal", "here": "4H-SiC, at a surface Si atom"}, {"series": "exchange with a surface group, as the reaction changes (crystal: 4H-SiC; face: (0001); cover of the other sites: H; at a surface Si atom)", "what_changes": "the reaction", "here": "Al(CH₃)₃(g) + H* → Al(CH₃)₂* + CH₄(g)"}, {"series": "exchange with a surface group, as the face changes (reaction: Al(CH₃)₃(g) + H* → Al(CH₃)₂* + CH₄(g); crystal: 4H-SiC; cover of the other sites: H)", "what_changes": "the face", "here": "(0001), at a surface Si atom"}], "method": {"slab": "The slab has 8 atomic layers, and was built at the bulk's r²SCAN+rVV10 lattice constants. Its lowest two layers are held, as is the underside's ending of H. The top's reconstruction and cover were chosen, and weren't tested against others. For this record DFT relaxed all but the 36 held atoms of the slab's 120 (Si₄₈C₄₈H₂₄), in a periodic cell of 10.65 by 10.65 Å at 120° (0.98 nm²) that is 27.5 Å high.", "dft": "Plane-wave PAW DFT in our DFT code, with a cutoff of 510 eV (around which the plane waves fade out), a 2×2 mesh of k-points shifted from Γ by 0.5 and 0.5 of a step, Gaussian smearing of 0.02 eV and a dipole correction. Each gas is one molecule in a box, at the same cutoff. Structures were converged on r²SCAN+rVV10's own forces, to 0.03 eV/Å unless a doubt says otherwise, by our optimiser, in which a learned potential only chooses the next point. Each energy is then a single point with a search for lower electronic states, magnetic ones included. The values in HSE06-D3(BJ), rev-vdW-DF2, RPBE and ωB97M-V are such single points on r²SCAN+rVV10's structures, and not those methods' own minima or saddles. RPBE has no dispersion term, so can put a state that dispersion binds, as it does a large adsorbed molecule, far too high.", "search": "Paths were searched with the potential PET-MAD (PET-MAD-S 1.6, learned from r²SCAN without spin), with D3(BJ) added. From 1 choice of reacting atoms it relaxed 99 poses with the bonds half made, tried to climb from 5 of them to saddles, and drove the bonds from 10 other starts, and found 10 paths, repeats included. One of the lowest paths was then tried in DFT. Each saddle has a negative curvature in DFT, and was followed down on both sides. A lower path, or another reaction altogether, may exist. Any barrier between the gas and the path's start wasn't searched for in DFT.", "clusters": "A value “on a cluster” is the slab's in ωB97M-V, plus the named method's less ωB97M-V's on C6H19AlSi, which is cut from each structure around the reacting atoms, with H on its 9 cut bonds. A gas is its own cluster. Those runs are our DFT code's, all-electron and scalar-relativistic, with the functionals in x2c-TZVPPall with added diffuse functions, and with no counterpoise correction. CCSD(T) is on restricted Hartree–Fock orbitals, with a frozen core and frozen natural orbitals, in x2c-TZVPPall, and MP2 adds the step to x2c-QZVPPall with diffuse functions, without extrapolating. Whatever the cluster leaves out, such as most of a molecule's binding by dispersion, stays the hybrid's. As a test of the cut, the change from r²SCAN+rVV10 to ωB97M-V in the barrier differs by 0.05 eV between cluster and slab, or 3% of that value.", "zero_point_terms": "They are harmonic, from the vibrations of 18 atoms at and around the reacting bonds, with all the others held. Each is for r²SCAN+rVV10's own states, and needn't suit a method whose value is between others.", "warnings": "The optimiser's points go through the program's interface for dynamics, which can warn of a trajectory's energy whenever the search jumps to an unrelated structure. A real change of electronic state at a given structure shows against its single point, and is then listed as a doubt."}, "known_errors": ["This sort of step hasn't been checked against measurements. Where 17 of our saddles' energies from the gas were set against experiments, mostly for small molecules on silicon and metals, r²SCAN+rVV10 was off by 0.38 eV on average (70% of their mean size), and too low in 16. On the same structures the error was 0.30 eV (55%) in rev-vdW-DF2, 0.28 eV (51%) in RPBE.", "In 94 random steps of this kind, a second search with two to four times the tries found a path more than 0.1 eV lower, or one with no barrier, in 6, where barriers averaged 1.0 eV. Six slower ones hadn't ended, and neither search can find a mechanism that wasn't among its routes.", "On our structures, mostly of non-metals, VASP's single points repeated 133 of r²SCAN+rVV10's barriers to 0.008 eV on average (1% of their mean size), and 159 reaction energies to 0.012 eV (1%). A finer k-mesh moved such values by under 0.01 eV on average (under 1%), and by 0.17 eV at most.", "Energies are electronic ones, extrapolated to no smearing, with no zero-point, thermal or entropy terms and no spin–orbit coupling. They hold for this slab and coverage, and the slab's size wasn't varied for this case."], "reacting_bonds": {"site_and_mechanism": "the two bonds swap partners", "bonds_to_form": ["Al121–Si5", "C122–H119"], "bonds_to_break": ["Al121–C122", "Si5–H119"]}, "outcome": "One saddle was found on the path.", "values": [{"quantity": "barrier", "definition": "The energy of the saddle less that of the path's start.", "eV": {"r²SCAN+rVV10": 1.57, "CCSD(T) on a cluster": 1.83, "HSE06-D3(BJ)": 1.59, "rev-vdW-DF2": 1.54, "RPBE": 1.82, "ωB97M-V": 1.89}, "agreement": "The slab's 4 methods with dispersion span 0.35 eV, or 22% of r²SCAN+rVV10's value.", "zero_point_term_to_add_eV": {"r²SCAN+rVV10": 0.01}}, {"quantity": "saddle's energy from the gas", "definition": "The energy of the saddle less that of the reactants apart. It's negative where the saddle lies below the gas's level.", "eV": {"r²SCAN+rVV10": 1.19, "CCSD(T) on a cluster": 1.4, "HSE06-D3(BJ)": 1.06, "rev-vdW-DF2": 1.17, "RPBE": 2.03, "ωB97M-V": 1.43}, "agreement": "The slab's 4 methods with dispersion agree on the sign, and span 0.37 eV, or 31% of r²SCAN+rVV10's value. RPBE, without dispersion, has the same sign as r²SCAN+rVV10.", "zero_point_term_to_add_eV": {"r²SCAN+rVV10": 0.04}}, {"quantity": "reverse barrier", "definition": "The energy of the saddle less that of the path's end.", "eV": {"r²SCAN+rVV10": 1.62, "CCSD(T) on a cluster": 1.95, "HSE06-D3(BJ)": 1.72, "rev-vdW-DF2": 1.62, "RPBE": 1.83, "ωB97M-V": 1.89}, "agreement": "The slab's 4 methods with dispersion span 0.27 eV, or 17% of r²SCAN+rVV10's value.", "zero_point_term_to_add_eV": {"r²SCAN+rVV10": -0.09}}, {"quantity": "largest rise", "definition": "Each method's own largest rise from one state to a later one, between the reactants and the products, among the states that it calculated. In r²SCAN+rVV10 it's from the path's start to the saddle.", "eV": {"r²SCAN+rVV10": 1.57, "CCSD(T) on a cluster": 1.83, "HSE06-D3(BJ)": 1.59, "rev-vdW-DF2": 1.54, "RPBE": 2.03, "ωB97M-V": 1.89}, "agreement": "The slab's 4 methods with dispersion span 0.35 eV, or 22% of r²SCAN+rVV10's value.", "zero_point_term_to_add_eV": {"r²SCAN+rVV10": 0.01}}, {"quantity": "adsorption energy", "definition": "The energy of the path's start less that of the reactants apart. It's negative where the gas binds, before it reacts. Only places near the reacting sites were searched.", "eV": {"r²SCAN+rVV10": -0.38, "CCSD(T) on a cluster": -0.44, "HSE06-D3(BJ)": -0.53, "rev-vdW-DF2": -0.37, "RPBE": 0.21, "ωB97M-V": -0.46}, "agreement": "The slab's 4 methods with dispersion agree on the sign, and span 0.16 eV, or 42% of r²SCAN+rVV10's value. RPBE, without dispersion, has the opposite sign to r²SCAN+rVV10.", "zero_point_term_to_add_eV": {"r²SCAN+rVV10": 0.02}}, {"quantity": "reaction energy", "definition": "The energy of the products apart less that of the reactants apart. It's negative where the step releases energy. The surface after was relaxed from this path's end, and may not be in its lowest form.", "eV": {"r²SCAN+rVV10": -0.28, "CCSD(T) on a cluster": -0.39, "HSE06-D3(BJ)": -0.5, "rev-vdW-DF2": -0.32, "RPBE": 0.09, "ωB97M-V": -0.29}, "agreement": "The slab's 4 methods with dispersion agree on the sign, and span 0.22 eV, or 79% of r²SCAN+rVV10's value. RPBE, without dispersion, has the opposite sign to r²SCAN+rVV10.", "zero_point_term_to_add_eV": {"r²SCAN+rVV10": 0.08}}, {"quantity": "reaction energy before anything leaves", "definition": "The energy of the path's end less that of the reactants apart.", "eV": {"r²SCAN+rVV10": -0.42, "CCSD(T) on a cluster": -0.56, "HSE06-D3(BJ)": -0.66, "rev-vdW-DF2": -0.45, "RPBE": 0.21, "ωB97M-V": -0.46}, "agreement": "The slab's 4 methods with dispersion agree on the sign, and span 0.24 eV, or 57% of r²SCAN+rVV10's value. RPBE, without dispersion, has the opposite sign to r²SCAN+rVV10.", "zero_point_term_to_add_eV": {"r²SCAN+rVV10": 0.13}}, {"quantity": "desorption energy of what leaves", "definition": "The energy of the products apart less that of the path's end. It includes the surface's relaxation afterwards, and no barrier to it was searched for.", "eV": {"r²SCAN+rVV10": 0.14, "CCSD(T) on a cluster": 0.17, "HSE06-D3(BJ)": 0.16, "rev-vdW-DF2": 0.12, "RPBE": -0.12, "ωB97M-V": 0.17}, "agreement": "The slab's 4 methods with dispersion agree on the sign, and span 0.05 eV, or 36% of r²SCAN+rVV10's value. RPBE, without dispersion, has the opposite sign to r²SCAN+rVV10.", "zero_point_term_to_add_eV": {"r²SCAN+rVV10": -0.05}}], "rate_constants": {"about": "log₁₀ of rates in s⁻¹ over one saddle at one site, by harmonic transition-state theory. Each takes its method's energies, and r²SCAN+rVV10's quantum vibrations of the atoms that the zero-point terms cover, with those under 50 cm⁻¹ raised to that. The spread is that of the methods with dispersion. It isn't the whole error, since tunnelling, other paths, anharmonic motion and the other atoms' entropy are left out. None is given where a barrier is too low for the theory, or from a molecule that the method binds by under 3kT. They haven't been checked against measurements, and aren't rates of growth or etching.", "tables": [{"of": "From the gas over the saddle. It's for a free site and an ideal gas at 1 Torr, and holds while adsorbed molecules mostly desorb again. None is given where they would mostly fill the site.", "rates": [{"celsius": 1100, "log10_per_second": {"r²SCAN+rVV10": -4.8, "CCSD(T) on a cluster": -5.5, "HSE06-D3(BJ)": -4.3, "rev-vdW-DF2": -4.7, "RPBE": -7.9, "ωB97M-V": -5.7}, "spread_in_decades": 1.4}, {"celsius": 1350, "log10_per_second": {"r²SCAN+rVV10": -4.0, "CCSD(T) on a cluster": -4.6, "HSE06-D3(BJ)": -3.6, "rev-vdW-DF2": -3.9, "RPBE": -6.6, "ωB97M-V": -4.7}, "spread_in_decades": 1.1}, {"celsius": 1600, "log10_per_second": {"r²SCAN+rVV10": -3.4, "CCSD(T) on a cluster": -3.9, "HSE06-D3(BJ)": -3.0, "rev-vdW-DF2": -3.3, "RPBE": -5.6, "ωB97M-V": -4.0}, "spread_in_decades": 1.0}]}, {"of": "From the path's start over the saddle. The molecule can desorb instead, so this doesn't rank gases by how readily they react.", "rates": [{"celsius": 1100, "log10_per_second": {"r²SCAN+rVV10": null, "CCSD(T) on a cluster": 4.3, "HSE06-D3(BJ)": 5.2, "rev-vdW-DF2": null, "RPBE": null, "ωB97M-V": 4.0}}, {"celsius": 1350, "log10_per_second": {"r²SCAN+rVV10": null, "CCSD(T) on a cluster": null, "HSE06-D3(BJ)": 6.0, "rev-vdW-DF2": null, "RPBE": null, "ωB97M-V": 5.1}}, {"celsius": 1600, "log10_per_second": {"r²SCAN+rVV10": null, "CCSD(T) on a cluster": null, "HSE06-D3(BJ)": 6.7, "rev-vdW-DF2": null, "RPBE": null, "ωB97M-V": null}}]}]}, "states": {"about": "All of these are r²SCAN+rVV10's, unless a key names another method. An atom's number is its place in the cell, and a bonded neighbour is any atom within about 1.3 times the sum of the covalent radii, which at a saddle can be a mere contact. Energies count from the surface before the step, with any arriving gas far away. An imaginary wavenumber is from DFT's curvature along a direction that the optimiser's model gave, so its size is a lower limit. Stiff vibrations are the harmonic ones above 1300 cm⁻¹, of the atoms around the reacting bonds alone. A slab's gap and edges are those of the whole thin slab at its k-points, surface states and underside included, so they aren't the material's own. Those points omit Γ, so they can overstate even the slab's gap, and serve only to compare states. Where a molecule has no bound empty level, its LUMO is a state of its box. The dipole is the whole cell's, and is positive where its positive end is on top.", "in_order": [{"state": "the surface before the step", "is": "a minimum", "lengths_Å": {"Si5–H119": 1.49}, "stiff_vibrations_per_cm": [2172], "bonded_neighbours_Å": {"Si5": "H119 1.49, C18 1.88, C19 1.88, C15 1.88", "H119": "Si5 1.49"}, "bader_charges_e": {"Si5": 2.86, "H119": -0.69}, "gap_eV": {"r²SCAN+rVV10": 3.15, "HSE06-D3(BJ)": 3.76}, "band_edges_from_the_vacuum_eV": {"r²SCAN+rVV10": {"highest_filled": -6.18, "lowest_empty": -3.02}, "HSE06-D3(BJ)": {"highest_filled": -6.55, "lowest_empty": -2.79}}, "dipole_e_Å": -0.99}, {"state": "the arriving gas", "is": "a molecule of AlC₃H₉", "lengths_Å": {"Al121–C122": 1.95}, "bonded_neighbours_Å": {"Al121": "C130 1.95, C126 1.95, C122 1.95", "C122": "H124 1.09, H125 1.09, H123 1.10, Al121 1.95"}, "bader_charges_e": {"Al121": 2.35, "C122": -0.75}, "homo_lumo_gap_eV": {"r²SCAN+rVV10": 5.76, "HSE06-D3(BJ)": 6.41}}, {"state": "the path's start", "is": "a minimum", "energy_eV": -0.38, "lengths_Å": {"Al121–Si5": 3.9, "C122–H119": 3.22, "Al121–C122": 1.96, "Si5–H119": 1.51}, "bonded_neighbours_Å": {"Si5": "H119 1.51, C19 1.87, C18 1.87, C15 1.87", "H119": "Si5 1.51", "Al121": "C122 1.96, C126 1.96, C130 1.96", "C122": "H125 1.09, H124 1.09, H123 1.10, Al121 1.96"}, "bader_charges_e": {"Si5": 2.86, "H119": -0.72, "Al121": 2.34, "C122": -0.74, "sum over the atoms from the gas": -0.01}, "gap_eV": {"r²SCAN+rVV10": 3.15, "HSE06-D3(BJ)": 3.75}, "dipole_e_Å": -1.1}, {"state": "the saddle", "is": "a saddle", "energy_eV": 1.19, "lengths_Å": {"Al121–Si5": 2.96, "C122–H119": 1.57, "Al121–C122": 2.1, "Si5–H119": 1.98}, "angles_deg": {"C122–Al121–Si5": 87, "H119–Si5–Al121": 33, "Al121–C122–H119": 53, "Si5–H119–C122": 173}, "imaginary_wavenumber_per_cm": 1234, "bonded_neighbours_Å": {"Si5": "C18 1.91, C19 1.91, C15 1.92, Al121 2.96", "H119": "Al121 1.70", "Al121": "H119 1.70, C130 1.95, C126 1.95, C122 2.10, Si5 2.96", "C122": "H124 1.09, H125 1.09, H123 1.10, Al121 2.10"}, "bader_charges_e": {"Si5": 2.04, "H119": -0.25, "Al121": 2.32, "C122": -0.51}, "gap_eV": {"r²SCAN+rVV10": 2.87, "HSE06-D3(BJ)": 3.41}, "dipole_e_Å": -0.83}, {"state": "the path's end", "is": "a minimum", "energy_eV": -0.42, "lengths_Å": {"Al121–Si5": 2.55, "C122–H119": 1.09, "Al121–C122": 3.57, "Si5–H119": 4.54}, "bonded_neighbours_Å": {"Si5": "C18 1.91, C15 1.91, C19 1.91, Al121 2.55", "H119": "C122 1.09", "Al121": "C130 1.96, C126 1.96, Si5 2.55", "C122": "H123 1.09, H124 1.09, H119 1.09, H125 1.09"}, "bader_charges_e": {"Si5": 1.51, "H119": -0.01, "Al121": 2.2, "C122": 0.0}, "gap_eV": {"r²SCAN+rVV10": 3.06, "HSE06-D3(BJ)": 3.67}, "dipole_e_Å": -0.85}, {"state": "the surface after the step", "is": "a minimum", "lengths_Å": {"Al121–Si5": 2.54}, "bonded_neighbours_Å": {"Si5": "C18 1.91, C19 1.91, C15 1.91, Al121 2.54", "Al121": "C130 1.95, C126 1.96, Si5 2.54"}, "bader_charges_e": {"Si5": 1.51, "Al121": 2.21}, "gap_eV": {"r²SCAN+rVV10": 3.06, "HSE06-D3(BJ)": 3.67}, "band_edges_from_the_vacuum_eV": {"r²SCAN+rVV10": {"highest_filled": -5.98, "lowest_empty": -2.91}, "HSE06-D3(BJ)": {"highest_filled": -6.37, "lowest_empty": -2.7}}, "dipole_e_Å": -0.88}, {"state": "the leaving gas", "is": "a molecule of CH₄", "lengths_Å": {"C122–H119": 1.09}, "bonded_neighbours_Å": {"H119": "C122 1.09", "C122": "H124 1.09, H123 1.09, H119 1.09, H125 1.09"}, "bader_charges_e": {"H119": -0.01, "C122": 0.02}, "homo_lumo_gap_eV": {"r²SCAN+rVV10": 9.74, "HSE06-D3(BJ)": 10.18}}]}, "structures": {"about": "Positions in Å of the reacting groups and the atoms that hold them, with the vacuum along +z. The slab is periodic in its plane, so two bonded atoms may be printed a cell apart. The minima and saddles are r²SCAN+rVV10's.", "the path's start": "Si5 1.78 3.08 15.23; C15 0.89 1.54 14.63; C18 3.55 3.08 14.63; C19 0.89 4.61 14.63; H119 1.78 3.08 16.74; Al121 1.78 3.10 19.13; C122 1.54 1.16 19.31; H123 1.39 0.94 20.38; H124 0.66 0.77 18.80; H125 2.41 0.57 19.00; C126 0.22 4.27 19.31; H127 0.12 4.52 20.38; H128 0.32 5.22 18.79; H129 -0.72 3.81 19.01; C130 3.57 3.86 19.31; H131 3.65 4.90 18.98; H132 3.82 3.86 20.38; H133 4.35 3.29 18.81", "the saddle": "Si5 1.78 3.09 15.36; C15 0.89 1.54 14.66; C18 3.55 3.08 14.65; C19 0.89 4.61 14.65; H119 1.66 2.39 17.21; Al121 1.86 3.72 18.26; C122 1.57 1.67 18.60; H123 1.42 1.96 19.66; H124 0.69 1.10 18.31; H125 2.46 1.05 18.54; C126 0.30 4.66 18.95; H127 0.49 4.76 20.02; H128 0.13 5.66 18.55; H129 -0.63 4.09 18.84; C130 3.64 4.06 18.98; H131 3.98 5.10 18.87; H132 3.55 3.87 20.06; H133 4.42 3.41 18.60", "the path's end": "Si5 1.78 3.08 15.34; C15 0.89 1.54 14.63; C18 3.55 3.07 14.64; C19 0.89 4.61 14.63; H119 0.42 0.60 18.89; Al121 1.79 3.23 17.88; C122 1.19 0.08 19.47; H123 1.04 0.29 20.53; H124 1.11 -0.99 19.29; H125 2.18 0.42 19.17; C126 0.16 3.53 18.93; H127 0.31 3.17 19.95; H128 -0.02 4.61 19.00; H129 -0.75 3.09 18.54; C130 3.43 3.29 18.94; H131 3.64 4.34 19.18; H132 3.26 2.78 19.90; H133 4.33 2.88 18.49"}, "run_times": ["relaxations with the learned potential PET-MAD and D3(BJ) (120 atoms): 16 s on 8 vCPUs (Intel Xeon).", "search for the step's paths with the learned potential PET-MAD and D3(BJ) (133 atoms): 2,045 s on 16 vCPUs (AMD EPYC).", "r²SCAN+rVV10 relaxation in our DFT code, with the learned potential PET-MAD choosing the steps, 4 runs (120 to 133 atoms): 47 to 146 s each on 16 vCPUs (AMD EPYC, AMD EPYC 9755, Intel Xeon).", "r²SCAN+rVV10 single point in our DFT code, with a search for lower electronic states, 7 runs (120 to 133 atoms): 63 to 173 s each on 16 vCPUs (AMD EPYC, Intel Xeon).", "r²SCAN+rVV10 relaxation of a molecule in our DFT code, with the learned potential PET-MAD choosing the steps, 2 runs (5 to 13 atoms): 23 to 24 s each on 8 vCPUs (AMD EPYC, AMD EPYC 9755).", "r²SCAN+rVV10 single point of a molecule in our DFT code, with a search for lower electronic states, 2 runs (5 to 13 atoms): 24 to 27 s each on 8 vCPUs (AMD EPYC, AMD EPYC 9755).", "r²SCAN+rVV10 search for saddles and their ends in our DFT code, with the learned potential PET-MAD choosing the steps (133 atoms): 687 s on 16 vCPUs (AMD EPYC).", "rev-vdW-DF2 single point of a molecule in our DFT code, with a search for lower electronic states, 2 runs (5 to 13 atoms): 16 to 21 s each on 8 vCPUs (AMD EPYC, AMD EPYC 9755).", "RPBE single point of a molecule in our DFT code, with a search for lower electronic states, 2 runs (5 to 13 atoms): 10 to 11 s each on 8 vCPUs (AMD EPYC, AMD EPYC 9755).", "HSE06-D3(BJ) single point of a molecule in our DFT code, with a search for lower electronic states, 2 runs (5 to 13 atoms): 18 to 24 s each on 8 vCPUs (AMD EPYC, AMD EPYC 9755).", "ωB97M-V single point of a molecule in our DFT code, with a search for lower electronic states, 2 runs (5 to 13 atoms): 51 to 87 s each on 8 vCPUs (AMD EPYC, AMD EPYC 9755).", "rev-vdW-DF2 single point in our DFT code, with a search for lower electronic states (120 atoms): 43 s on 16 vCPUs (AMD EPYC).", "RPBE single point in our DFT code, with a search for lower electronic states (120 atoms): 46 s on 16 vCPUs (AMD EPYC).", "HSE06-D3(BJ) single point in our DFT code, with a search for lower electronic states (120 atoms): 17 s on one H200.", "ωB97M-V single point in our DFT code, with a search for lower electronic states (120 atoms): 32 s on one H200.", "rev-vdW-DF2 single points on 4 structures in our DFT code, with a search for lower electronic states (133 atoms): 292 s on 16 vCPUs (Intel Xeon 6975P-C).", "RPBE single points on 4 structures in our DFT code, with a search for lower electronic states (133 atoms): 185 s on 16 vCPUs (AMD EPYC).", "HSE06-D3(BJ) single points on 4 structures in our DFT code, with a search for lower electronic states (133 atoms): 2,287 s on 16 vCPUs (Intel Xeon).", "ωB97M-V single points on 4 structures in our DFT code, with a search for lower electronic states (133 atoms): 5,548 s on 16 vCPUs (AMD EPYC).", "r²SCAN+rVV10 force constants by finite differences in our DFT code, 5 runs (120 to 133 atoms): 217 to 1,904 s each on 16 vCPUs (AMD EPYC, AMD EPYC 9755, Intel Xeon).", "r²SCAN+rVV10 force constants by finite differences in our DFT code, 2 runs (5 to 13 atoms): 97 to 209 s each on 8 vCPUs (AMD EPYC, AMD EPYC 9755).", "single points of a molecule or a capped cluster in HSE06-D3(BJ), ωB97M-V, r²SCAN+rVV10, in a triple-zeta basis, in our DFT code, 7 runs (5 to 27 atoms): 8 to 26 s each on 8 vCPUs (AMD EPYC, Intel Xeon).", "CCSD(T) of a molecule or a capped cluster in a triple-zeta basis, with MP2 in a quadruple-zeta one, in our DFT code, 3 runs (5 to 14 atoms): 6 to 40 s each on 8 vCPUs (AMD EPYC, Intel Xeon).", "CCSD(T) of a molecule or a capped cluster in a triple-zeta basis, with MP2 in a quadruple-zeta one, in our DFT code, 4 runs (22 to 27 atoms): 132 to 240 s each on 16 vCPUs (AMD EPYC, Intel Xeon)."]}